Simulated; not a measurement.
{"formula": "Hf3SiO8", "space_group": "I-42m", "property": "point defect", "of": {"defect": "Sm on Hf's site", "site": ["Hf", "2a", 0, 0, 0]}, "method": {"name": "HSE06 supercell at one k-point, with the atoms held where r²SCAN left them after a search in PBEsol, and corrected for its size, with the 4f electrons of Sm held in the core, as many as Sm³⁺ has", "program": "VASP 6.6.1, with our DFT code for the band gap and the permittivities, and pydefect 0.10.1 for the correction", "known_error": "This sort of defect wasn't checked systematically, but donors' levels deeper than 0.1 eV were 0.3 eV from measured ones on average, and anion vacancies' 0.5 eV; any level at which the 4f shell of Sm gains or loses an electron is missing, and so is any charge that needs one; it binds localised holes less deeply than our study in r²SCAN, by up to 2 eV in the widest gaps."}, "notes": ["VASP then ran HSE06 on three of the defect's structures and on the perfect cell, with the atoms held. Those are the states that were stable in r²SCAN or might become so, and the hybrid hasn't tested any other charge. The valence-band top is the perfect cell's highest level, moved by r²SCAN's step from its k-point to the true top, and the gap of 6.3 eV is HSE06's by our DFT code. These values leave out spin–orbit coupling, which hardly changes the ground state's gap.", "The 4f electrons of Sm are held in the core, so any band edge, level or trapping that they would bring is left out.", "This Sm has no valence electron left to give once the defect's charge is −1, so at +1 the further holes are on the host's atoms, some of which may have formed a new bond. Only the nearest neighbours are listed, so longer bonds may be left out.", "The remaining notes are on the crystal's structure and ground state.", "The gap in r²SCAN is typically 20 to 30% too narrow, by our tests."], "caution": "Some of these results are doubtful; see the notes after them.", "structure": {"cell": {"a": 4.934, "c": 10.405}, "sites": [["Hf", "2a", 0, 0, 0], ["Hf", "4d", 0, 0.5, 0.25], ["Si", "2b", 0, 0, 0.5], ["O", "8i", 0.19, 0.19, 0.1614], ["O", "8i", 0.2026, 0.2026, 0.4162]], "relaxed_in": "r²SCAN", "starting_structure": "an ordered model of a disordered alloy, made by putting other elements into a structure from the Materials Project or the Crystallography Open Database and relaxing it with the learned potential PET-OMat"}, "values": {"host_band_gap_eV": 6.32, "stable_charges": [1, 0, -1], "transition_levels": [{"charges": "+1/0", "above_valence_band_eV": 0.63, "below_conduction_band_eV": 5.69}, {"charges": "0/-1", "above_valence_band_eV": 0.74, "below_conduction_band_eV": 5.58}]}, "ground_state": {"method": "r²SCAN", "program": "our DFT code", "energy_above_hull_meV_per_atom": 58, "magnetic_order": "none"}, "notes_on_the_results": {"notes": ["Charges from +1 to −1 were calculated, in a supercell of 96 atoms whose images lie 9.9 Å apart. There, at one mean-value k-point, away from Γ, VASP relaxed eight defect structures with PBEsol, and then, with r²SCAN, the best at each charge that the defect held. A relaxation stops, often at its first step in the second functional, once it is predicted to gain under 4 meV more in the first or 8 meV in the second, and that gain is counted. One that runs out of steps may have up to 50 meV left. The size correction (after Kumagai and Oba) uses a static permittivity of 15 to 22 by axis. Of two sites it is on the one that is lowest at a charge of −1, by 0.43 eV in PBEsol. Its other charges were started only there, and on another site its levels may differ.", "As the Fermi level rises through the gap, the defect's charge goes from +1 to 0, then −1. (+1/0) lies 0.63 eV above the valence-band top and 5.69 eV below the conduction-band bottom. (0/−1) lies 0.74 eV above the valence-band top and 5.58 eV below the conduction-band bottom.", "Counting from the valence-band top, the study from r²SCAN's energies, in the same gap, has (+1/0) unsettled at 0.15 eV; (0/−1) at 0.96 eV. That study's energy at a charge of 0 isn't plain r²SCAN's, whose self-interaction tends to spread a carrier. The trapped hole's energy is taken from its orbital, as calculated in the same structure without that carrier.", "At a charge of −1, it has 8 O at 2.31 to 2.41 Å, where Hf had 8 O at 2.14 to 2.25 Å. At a charge of 0, with one unpaired electron and 62% of the atoms' spin on one O, it has 8 O at 2.29 to 2.46 Å, where Hf had 8 O at 2.14 to 2.25 Å. At a charge of +1, it has 8 O at 2.26 to 2.54 Å, where Hf had 8 O at 2.14 to 2.25 Å.", "At a charge of +1, HSE06 leaves a force of 0.9 eV/Å, net of any in the perfect cell, on an atom, so that state might gain up to some tenths of an eV by relaxing. With self-interaction taken out, the study in r²SCAN traps a hole 0.96 eV from the valence-band top, at a charge of 0. Methods can differ by half an eV or more on such a carrier, even on one structure.", "The charge 0 is stable by only 0.05 eV, which is within this method's error, so it may not be stable at all. In the study in r²SCAN, the last hole at a charge of +1 is bound hardly more deeply, if at all, than one that traps itself in the perfect crystal, which gains 0.67 eV with its self-interaction avoided. So it may belong or pass to the host, and that charge may not be stable. HSE06 often makes so wide a gap too narrow, by a few tenths of an eV or, in the widest, by over 2 eV, so levels may lie further from one edge or both than is given, and one just inside the true gap may be missed."]}, "run_times": {"this_property": ["Our DFT code, HSE06 single point with band energies (12 atoms, 75 k-points, bands at 5 k-points): 48 s on 16 vCPUs (AMD EPYC).", "Our DFT code, r²SCAN single point with band energies (12 atoms, 147 k-points, bands at 4 k-points): 10 s on 4 vCPUs (AMD EPYC).", "Our DFT code, r²SCAN DFPT Γ-point phonons, permittivity and Born charges with their ground state (12 atoms, 75 k-points, further k-points of its own for the field's response): 17 s on 16 vCPUs (AMD EPYC).", "pydefect, finite-size charge corrections, 16 runs: 2 to 3 s each on 4 vCPUs, summing to 37 s.", "Its runs, timed or not, include those on the perfect crystal, and the semilocal search for the defect's structures."]}}